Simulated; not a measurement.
{"formula": "Sc3Ru4Al", "space_group": "Pmmm", "property": "plasma frequency and Fermi velocity", "method": {"name": "r²SCAN", "program": "The DFT code and BoltzTraP2 26.3.1", "known_error": "In our tests on 28 metals, its plasma frequencies missed the measured ones by 13% in the median and were mostly too high, most of all in the magnets Fe and FeSn, at 1.7 and 2.6 times the measured."}, "notes": ["BoltzTraP2 interpolated the bands from 704 irreducible k-points. The sums over the Fermi surface are at 300 K, without spin–orbit coupling. The plasma frequency is Drude's, unscreened. All electrons are taken to have one mean free path λ, which isn't calculated. Correlations that make electrons heavier are left out."], "structure": {"cell": {"a": 3.178, "b": 4.399, "c": 8.884}, "sites": [["Sc", "1a", 0, 0, 0], ["Sc", "2r", 0, 0.5, 0.2589], ["Ru", "1f", 0.5, 0.5, 0], ["Ru", "1h", 0.5, 0.5, 0.5], ["Ru", "2s", 0.5, 0, 0.2633], ["Al", "1c", 0, 0, 0.5]], "relaxed_in": "r²SCAN", "starting_structure": "a calculated one from the Alexandria database"}, "values": {"plasma_frequency_eV": 5.17, "rms_fermi_velocity_1e5_m_per_s": 4.39, "resistivity_times_mean_free_path_1e-16_ohm_m2": 9.14, "lowest_plasma_frequency_eV": 4.34, "highest_plasma_frequency_eV": 6.29, "resistivity_times_mean_free_path_along_best_axis_1e-16_ohm_m2": 7.11, "resistivity_times_mean_free_path_along_worst_axis_1e-16_ohm_m2": 11.4}, "ground_state": {"method": "r²SCAN", "program": "dft", "energy_above_hull_meV_per_atom": 11, "magnetic_order": "none"}, "notes_on_the_results": {"notes": ["The plasma frequency is 6.29 eV along a, 4.67 along b and 4.34 along c, with a root mean square of 5.17. On their own k-mesh, these sums have 0.82 states per eV and atom at the Fermi level.", "The resistivity times λ is 7.11 × 10⁻¹⁶ Ω m² along a, 10.0 along b and 11.4 along c, with a harmonic mean of 9.14."]}, "run_times": {"this_property": ["r²SCAN single point with band energies (8 atoms, 378 k-points, bands at 115 k-points): 18 s on 4 vCPUs (AMD EPYC).", "r²SCAN single point with band energies, 4 runs (8 atoms, 378 k-points): from 10 s (bands at 288 k-points) to 18 s (bands at 704 k-points) on 16 vCPUs (AMD EPYC), summing to 49 s.", "BoltzTraP2, band interpolation and Boltzmann transport, 3 runs (8 atoms, 7 bands): from 7 s (115 irreducible k-points) to 13 s (704 irreducible k-points) on 4 vCPUs (AMD EPYC), summing to 29 s.", "Together these used 16 vCPU-minutes."]}}